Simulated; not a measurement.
{"formula": "La2Hf2O5S2", "space_group": "I4/mmm", "property": "orbital make-up of the electronic states", "method": {"name": "r²SCAN, with Löwdin's projections of the states", "program": "our DFT code", "known_error": "In our tests on 61 crystals, our DFT code and VASP agreed within 0.05 eV on a centre and 1 point on a share nine times in ten, but another choice of orbitals often changes a share by 10 to 60% of itself, and typically moves a centre by 0.1 eV, or by 0.3 for an early metal's d and 0.7 for a metal's p."}, "notes": ["Our DFT code projects the states on free atoms' orbitals, made orthogonal by Löwdin's method, and our own script averages over energy, so counts and shares are approximate.", "A shell's centre is the mean energy of the middle 80% of its filled states, over all its element's atoms, and its marks are the means around their 10% and 90% points. Its count includes its share of the bonds, so a formally empty shell has one too.", "What a shell has below the lowest energy that is counted, as in the 2s bands of N, O and F, is left out, so its count can be short.", "Energies are from the valence-band top, and states are counted down to −12 eV. A shell may have gaps between its marks, so its centre is a mean and needn't be a level. Weight in a distant band can pull a mark far out, and the centre too.", "The shares of the highest filled and the lowest empty state are means over any states that are degenerate with them. Those within 0.3 eV can differ, since a flatter band nearby can outweigh that state.", "The rest of the states lies in shells that aren't named, such as most elements' outer s, or in no orbital, as between the atoms. Most metals' empty p shells aren't projected on, so their neighbours' counts and shares take in part of that weight.", "The d shell of La is wide enough to take in part of the neighbours' states, so its weight in the filled states can be too high.", "The f shell of La is empty in the free atom, so its count is mixed in from other states, and its weight in the filled states depends much on the projection.", "r²SCAN puts the empty f levels of La too low, so their share of the lowest empty states can be too high.", "These states are calculated without spin–orbit coupling, which would split Hf 5d.", "The remaining notes are on the crystal's structure and ground state.", "The gap in r²SCAN is typically 20 to 30% too narrow, by our tests."], "structure": {"cell": {"a": 4.028, "c": 24.096}, "sites": [["La", "4e", 0, 0, 0.33], ["Hf", "4e", 0, 0, 0.0803], ["O", "2a", 0, 0, 0], ["O", "8g", 0, 0.5, 0.1019], ["S", "4e", 0, 0, 0.204]], "relaxed_in": "r²SCAN", "starting_structure": "a calculated one, made by putting other elements into a structure from the Materials Project or the Crystallography Open Database and relaxing it with the learned potential PET-OMat"}, "values": {"filled_shells": {"La 5d": {"electrons_per_atom": 1.5, "centre_eV": -3.01, "lower_mark_eV": -8.9, "upper_mark_eV": -0.9}, "La 4f": {"electrons_per_atom": 0.2, "centre_eV": -1.75, "lower_mark_eV": -4.6, "upper_mark_eV": -0.5}, "Hf 5d": {"electrons_per_atom": 1.7, "centre_eV": -4.02, "lower_mark_eV": -4.8, "upper_mark_eV": -2.6}, "O 2p": {"electrons_per_atom": 4.9, "centre_eV": -3.25, "lower_mark_eV": -4.7, "upper_mark_eV": -1.8}, "S 3p": {"electrons_per_atom": 4.7, "centre_eV": -1.31, "lower_mark_eV": -2.9, "upper_mark_eV": -0.4}}, "shares_within_0.3_eV_of_the_valence_band_top_percent": {"S 3p": 77, "O 2p": 11, "La 4f": 3, "La 5d": 3, "Hf 5d": 1, "the rest": 5}, "shares_within_0.3_eV_of_the_conduction_band_bottom_percent": {"La 5d": 57, "La 4f": 27, "O 2p": 5, "S 3p": 1, "Hf 5d": 1, "the rest": 9}, "shares_of_the_highest_filled_state_percent": {"S 3p": 84, "O 2p": 7, "La 4f": 5, "La 5d": 1, "the rest": 3}, "shares_of_the_lowest_empty_state_percent": {"La 5d": 61, "La 4f": 23, "O 2p": 5, "Hf 5d": 1, "the rest": 9}}, "ground_state": {"method": "r²SCAN", "program": "our DFT code", "energy_above_hull_meV_per_atom": 0, "magnetic_order": "none"}, "run_times": {"this_property": ["Our DFT code, r²SCAN single point with density of states (11 atoms, 7×7×7 k-mesh, 14×14×14 k-mesh for the density of states): 25 s on 16 vCPUs (AMD EPYC)."]}}